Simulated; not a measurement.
{"material": "amorphous Ge₀.₆Mg₀.₄O₁.₆ on 4H-SiC", "family": "amorphous insulators on GaN and silicon carbide", "design": {"channel": "4H-SiC", "host": "Ge", "guest": "Mg", "share": 0.4, "nitrogen": 0}, "what": "one periodic stack of amorphous Ge₀.₆Mg₀.₄O₁.₆ and 4H-SiC(0001), with two interfaces", "formula": "Mg17C120Ge26H24O81Si120", "method": "Quenched from the melt with the learned potential PET-MAD, and partly relaxed in r²SCAN with the channel's inner planes held. The barriers use this stack's line-up, HSE06 edges for the channel, and dielectric-dependent PBE0 edges for the vibrating glass. The channel is two mirrored halves, whose backs are capped with hydrogen and face each other across a gap.", "check_against_measurements": {"summary": "Barriers for holes were compared with 18 photoemission values from three groups, mostly of simple oxides on GaN. A change of insulator within one group's values was 0.63 eV off, against 1.03 eV for predicting no change, but among the metal oxides alone it was hardly better than predicting no change. Barriers for electrons failed the same check (1.6 eV off, no better than no change), and oxynitrides, the interface's own dipole and the other properties are unchecked.", "properties": {"barrier for holes": {"bar": "missed, with an error in a change of 0.63 eV, where 0.5 was allowed and predicting no change gives 1.03", "least_change_taken_as_resolved": "0.65 eV"}}, "failed": {"barrier for electrons": "an error in a change of 1.63 eV, against a bar of 0.50 and 1.60 for predicting no change"}}, "known_limit": "Against 12 measured cases on GaN and SiC, ten of this method's conduction edges were within about 0.8 eV, as often high as low. MgO's was about 3 eV too low, and that of an oxide of Al and Ti 1.5 eV too high. So a change in the barrier for electrons between insulators was no better than predicting none.", "caveats": ["By our own rule, a cell is partly crystallised if its cations' strongest Bragg peak is over half a perfect crystal's. Glassy ones have 0.15 to 0.4 of it, and some lie between.", "The hybrid's gaps of these glasses can miss those of real films by about 2 eV either way. Silica's is 9.9 eV against a measured 8.9 (Afanas'ev and Stesmans, 2000), and MgO's barriers on GaN are 2.3 eV for holes and 0.1 for electrons, against a measured 1.2 and 2.8 (Supardan and colleagues, 2019)."], "quench_ps": 14.1, "partly_crystallised": false, "strongest_bragg_peak_of_the_cations": 0.291, "barriers_ev": {"electrons": 0.872, "holes": 2.093}, "r2scan_gap_at_one_k_point_ev": 0.026, "largest_force_left_ev_angstrom": 0.299, "structure_from_learned_potential": {"lattice_angstrom": [[9.228, 5.328, 0.0], [-9.228, 5.328, 0.0], [0.0, 0.0, 46.386]], "sites_fractional": [["Si", 0.9947, 0.4979, 0.5922], ["Si", 0.1718, 0.8368, 0.5933], ["Si", 0.0011, 0.0067, 0.591], ["Si", 0.1664, 0.3346, 0.5896], ["Si", 0.3346, 0.6728, 0.5921], ["Si", 0.3356, 0.1722, 0.5913], ["Si", 0.499, 0.5009, 0.5907], ["Si", 0.6657, 0.835, 0.5915], ["Si", 0.5002, 0.0016, 0.5904], ["Si", 0.6706, 0.3372, 0.5916], ["Si", 0.8325, 0.6681, 0.5923], ["Si", 0.8327, 0.1678, 0.5893], ["C", 0.1643, 0.6667, 0.5786], ["C", 0.3331, 0.0036, 0.5776], ["C", 0.1677, 0.1691, 0.5765], ["C", 0.3327, 0.5033, 0.5777], ["C", 0.5003, 0.8342, 0.5766], ["C", 0.5032, 0.336, 0.5772], ["C", 0.666, 0.668, 0.5775], ["C", 0.8334, 0.0015, 0.5767], ["C", 0.6681, 0.1705, 0.5768], ["C", 0.8337, 0.5034, 0.577], ["C", 0.0025, 0.8374, 0.5793], ["C", 0.0002, 0.3348, 0.5769], ["Si", 0.166, 0.6668, 0.5375], ["Si", 0.3328, 0.0004, 0.5371], ["Si", 0.1667, 0.1666, 0.5364], ["Si", 0.3333, 0.5011, 0.5369], ["Si", 0.4999, 0.833, 0.5367], ["Si", 0.501, 0.3337, 0.5368], ["Si", 0.6664, 0.6667, 0.5371], ["Si", 0.8331, 1.0, 0.5365], ["Si", 0.6667, 0.1674, 0.5366], ["Si", 0.8333, 0.5008, 0.5369], ["Si", 0.0007, 0.834, 0.5377], ["Si", 0.0001, 0.3339, 0.5365], ["C", 0.1667, 0.5, 0.5231], ["C", 0.3333, 0.8333, 0.5231], ["C", 0.1667, 1.0, 0.5231], ["C", 0.3333, 0.3333, 0.5231], ["C", 0.5, 0.6667, 0.5231], ["C", 0.5, 0.1667, 0.5231], ["C", 0.6667, 0.5, 0.5231], ["C", 0.8333, 0.8333, 0.5231], ["C", 0.6667, 1.0, 0.5231], ["C", 0.8333, 0.3333, 0.5231], ["C", 0.0, 0.6667, 0.5231], ["C", 0.0, 0.1667, 0.5231], ["Si", 0.1667, 0.5, 0.4822], ["Si", 0.3333, 0.8333, 0.4822], ["Si", 0.1667, 1.0, 0.4822], ["Si", 0.3333, 0.3333, 0.4822], ["Si", 0.5, 0.6667, 0.4822], ["Si", 0.5, 0.1667, 0.4822], ["Si", 0.6667, 0.5, 0.4822], ["Si", 0.8333, 0.8333, 0.4822], ["Si", 0.6667, 1.0, 0.4822], ["Si", 0.8333, 0.3333, 0.4822], ["Si", 0.0, 0.6667, 0.4822], ["Si", 0.0, 0.1667, 0.4822], ["C", 0.1667, 0.6667, 0.4686], ["C", 0.3333, 0.0, 0.4686], ["C", 0.1667, 0.1667, 0.4686], ["C", 0.3333, 0.5, 0.4686], ["C", 0.5, 0.8333, 0.4686], ["C", 0.5, 0.3333, 0.4686], ["C", 0.6667, 0.6667, 0.4686], ["C", 0.8333, 0.0, 0.4686], ["C", 0.6667, 0.1667, 0.4686], ["C", 0.8333, 0.5, 0.4686], ["C", 0.0, 0.8333, 0.4686], ["C", 0.0, 0.3333, 0.4686], ["Si", 0.1667, 0.6667, 0.4279], ["Si", 0.3333, 0.0, 0.4279], ["Si", 0.1667, 0.1667, 0.4279], ["Si", 0.3333, 0.5, 0.4279], ["Si", 0.5, 0.8333, 0.4279], ["Si", 0.5, 0.3333, 0.4279], ["Si", 0.6667, 0.6667, 0.4279], ["Si", 0.8333, 0.0, 0.4279], ["Si", 0.6667, 0.1667, 0.4279], ["Si", 0.8333, 0.5, 0.4279], ["Si", 0.0, 0.8333, 0.4279], ["Si", 0.0, 0.3333, 0.4279], ["C", 1.0, 0.5, 0.4145], ["C", 0.1667, 0.8333, 0.4145], ["C", 0.0, 0.0, 0.4145], ["C", 0.1667, 0.3333, 0.4145], ["C", 0.3333, 0.6667, 0.4145], ["C", 0.3333, 0.1667, 0.4145], ["C", 0.5, 0.5, 0.4145], ["C", 0.6667, 0.8333, 0.4145], ["C", 0.5, 1.0, 0.4145], ["C", 0.6667, 0.3333, 0.4145], ["C", 0.8333, 0.6667, 0.4145], ["C", 0.8333, 0.1667, 0.4145], ["Si", 1.0, 0.5, 0.3737], ["Si", 0.1667, 0.8333, 0.3737], ["Si", 0.0, 0.0, 0.3737], ["Si", 0.1667, 0.3333, 0.3737], ["Si", 0.3333, 0.6667, 0.3737], ["Si", 0.3333, 0.1667, 0.3737], ["Si", 0.5, 0.5, 0.3737], ["Si", 0.6667, 0.8333, 0.3737], ["Si", 0.5, 1.0, 0.3737], ["Si", 0.6667, 0.3333, 0.3737], ["Si", 0.8333, 0.6667, 0.3737], ["Si", 0.8333, 0.1667, 0.3737], ["C", 0.1667, 0.6667, 0.3601], ["C", 0.3333, 0.0, 0.3601], ["C", 0.1667, 0.1667, 0.3601], ["C", 0.3333, 0.5, 0.3601], ["C", 0.5, 0.8333, 0.3601], ["C", 0.5, 0.3333, 0.3601], ["C", 0.6667, 0.6667, 0.3601], ["C", 0.8333, 0.0, 0.3601], ["C", 0.6667, 0.1667, 0.3601], ["C", 0.8333, 0.5, 0.3601], ["C", 0.0, 0.8333, 0.3601], ["C", 0.0, 0.3333, 0.3601], ["H", 0.1667, 0.6667, 0.337], ["H", 0.3333, 0.0, 0.337], ["H", 0.1667, 0.1667, 0.337], ["H", 0.3333, 0.5, 0.337], ["H", 0.5, 0.8333, 0.337], ["H", 0.5, 0.3333, 0.337], ["H", 0.6667, 0.6667, 0.337], ["H", 0.8333, 0.0, 0.337], ["H", 0.6667, 0.1667, 0.337], ["H", 0.8333, 0.5, 0.337], ["H", 0.0, 0.8333, 0.337], ["H", 0.0, 0.3333, 0.337], ["Si", 0.0027, 0.5055, 0.0009], ["Si", 0.1678, 0.8397, 0.003], ["Si", 0.0019, 0.0048, 0.0009], ["Si", 0.1664, 0.34, 0.9978], ["Si", 0.3373, 0.6693, 0.0007], ["Si", 0.3387, 0.1768, 0.9995], ["Si", 0.5027, 0.4997, 0.9982], ["Si", 0.6676, 0.8333, 0.9991], ["Si", 0.5007, 0.001, 0.9992], ["Si", 0.6659, 0.3353, 0.9984], ["Si", 0.8317, 0.6682, 0.9991], ["Si", 0.8347, 0.1697, 0.9984], ["C", 0.1692, 0.6704, 0.0143], ["C", 0.3359, 0.0067, 0.0135], ["C", 0.1699, 0.1731, 0.0129], ["C", 0.3365, 0.5025, 0.0127], ["C", 0.5017, 0.8357, 0.0136], ["C", 0.5034, 0.337, 0.0138], ["C", 0.666, 0.6672, 0.0133], ["C", 0.8337, 0.003, 0.0133], ["C", 0.6672, 0.1689, 0.0125], ["C", 0.8341, 0.5014, 0.0128], ["C", 0.9991, 0.8355, 0.0141], ["C", 0.9992, 0.3371, 0.0132], ["Si", 0.167, 0.6667, 0.0548], ["Si", 0.3344, 0.0019, 0.0543], ["Si", 0.1676, 0.1684, 0.0537], ["Si", 0.3343, 0.5002, 0.0536], ["Si", 0.5006, 0.8337, 0.0541], ["Si", 0.5007, 0.3341, 0.0541], ["Si", 0.6661, 0.6665, 0.0538], ["Si", 0.8331, 0.0006, 0.0539], ["Si", 0.6669, 0.1672, 0.0535], ["Si", 0.833, 0.4996, 0.0539], ["Si", 0.9991, 0.8335, 0.0545], ["Si", 0.9995, 0.3337, 0.0539], ["C", 0.1667, 0.5, 0.0677], ["C", 0.3333, 0.8333, 0.0677], ["C", 0.1667, 1.0, 0.0677], ["C", 0.3333, 0.3333, 0.0677], ["C", 0.5, 0.6667, 0.0677], ["C", 0.5, 0.1667, 0.0677], ["C", 0.6667, 0.5, 0.0677], ["C", 0.8333, 0.8333, 0.0677], ["C", 0.6667, 1.0, 0.0677], ["C", 0.8333, 0.3333, 0.0677], ["C", 0.0, 0.6667, 0.0677], ["C", 0.0, 0.1667, 0.0677], ["Si", 0.1667, 0.5, 0.1086], ["Si", 0.3333, 0.8333, 0.1086], ["Si", 0.1667, 1.0, 0.1086], ["Si", 0.3333, 0.3333, 0.1086], ["Si", 0.5, 0.6667, 0.1086], ["Si", 0.5, 0.1667, 0.1086], ["Si", 0.6667, 0.5, 0.1086], ["Si", 0.8333, 0.8333, 0.1086], ["Si", 0.6667, 1.0, 0.1086], ["Si", 0.8333, 0.3333, 0.1086], ["Si", 0.0, 0.6667, 0.1086], ["Si", 0.0, 0.1667, 0.1086], ["C", 0.1667, 0.6667, 0.1222], ["C", 0.3333, 0.0, 0.1222], ["C", 0.1667, 0.1667, 0.1222], ["C", 0.3333, 0.5, 0.1222], ["C", 0.5, 0.8333, 0.1222], ["C", 0.5, 0.3333, 0.1222], ["C", 0.6667, 0.6667, 0.1222], ["C", 0.8333, 0.0, 0.1222], ["C", 0.6667, 0.1667, 0.1222], ["C", 0.8333, 0.5, 0.1222], ["C", 0.0, 0.8333, 0.1222], ["C", 0.0, 0.3333, 0.1222], ["Si", 0.1667, 0.6667, 0.1629], ["Si", 0.3333, 0.0, 0.1629], ["Si", 0.1667, 0.1667, 0.1629], ["Si", 0.3333, 0.5, 0.1629], ["Si", 0.5, 0.8333, 0.1629], ["Si", 0.5, 0.3333, 0.1629], ["Si", 0.6667, 0.6667, 0.1629], ["Si", 0.8333, 0.0, 0.1629], ["Si", 0.6667, 0.1667, 0.1629], ["Si", 0.8333, 0.5, 0.1629], ["Si", 0.0, 0.8333, 0.1629], ["Si", 0.0, 0.3333, 0.1629], ["C", 1.0, 0.5, 0.1763], ["C", 0.1667, 0.8333, 0.1763], ["C", 0.0, 0.0, 0.1763], ["C", 0.1667, 0.3333, 0.1763], ["C", 0.3333, 0.6667, 0.1763], ["C", 0.3333, 0.1667, 0.1763], ["C", 0.5, 0.5, 0.1763], ["C", 0.6667, 0.8333, 0.1763], ["C", 0.5, 1.0, 0.1763], ["C", 0.6667, 0.3333, 0.1763], ["C", 0.8333, 0.6667, 0.1763], ["C", 0.8333, 0.1667, 0.1763], ["Si", 1.0, 0.5, 0.2171], ["Si", 0.1667, 0.8333, 0.2171], ["Si", 0.0, 0.0, 0.2171], ["Si", 0.1667, 0.3333, 0.2171], ["Si", 0.3333, 0.6667, 0.2171], ["Si", 0.3333, 0.1667, 0.2171], ["Si", 0.5, 0.5, 0.2171], ["Si", 0.6667, 0.8333, 0.2171], ["Si", 0.5, 1.0, 0.2171], ["Si", 0.6667, 0.3333, 0.2171], ["Si", 0.8333, 0.6667, 0.2171], ["Si", 0.8333, 0.1667, 0.2171], ["C", 0.1667, 0.6667, 0.2307], ["C", 0.3333, 0.0, 0.2307], ["C", 0.1667, 0.1667, 0.2307], ["C", 0.3333, 0.5, 0.2307], ["C", 0.5, 0.8333, 0.2307], ["C", 0.5, 0.3333, 0.2307], ["C", 0.6667, 0.6667, 0.2307], ["C", 0.8333, 0.0, 0.2307], ["C", 0.6667, 0.1667, 0.2307], ["C", 0.8333, 0.5, 0.2307], ["C", 0.0, 0.8333, 0.2307], ["C", 0.0, 0.3333, 0.2307], ["H", 0.1667, 0.6667, 0.2538], ["H", 0.3333, 0.0, 0.2538], ["H", 0.1667, 0.1667, 0.2538], ["H", 0.3333, 0.5, 0.2538], ["H", 0.5, 0.8333, 0.2538], ["H", 0.5, 0.3333, 0.2538], ["H", 0.6667, 0.6667, 0.2538], ["H", 0.8333, 0.0, 0.2538], ["H", 0.6667, 0.1667, 0.2538], ["H", 0.8333, 0.5, 0.2538], ["H", 0.0, 0.8333, 0.2538], ["H", 0.0, 0.3333, 0.2538], ["O", 0.8362, 0.171, 0.6251], ["Mg", 0.7651, 0.4195, 0.7832], ["O", 0.0753, 0.7366, 0.765], ["Ge", 0.485, 0.0817, 0.6841], ["O", 0.0594, 0.205, 0.9149], ["O", 0.8407, 0.9204, 0.9162], ["Mg", 0.6721, 0.6493, 0.8262], ["Ge", 0.9609, 0.7315, 0.8496], ["O", 0.3074, 0.0533, 0.6855], ["Ge", 0.7184, 0.7199, 0.7142], ["Mg", 0.8324, 0.8372, 0.6493], ["O", 0.8252, 0.6612, 0.9648], ["Ge", 0.0053, 0.0396, 0.9304], ["Ge", 0.7522, 0.2956, 0.7123], ["O", 0.1524, 0.3505, 0.9643], ["O", 0.8182, 0.3851, 0.7445], ["O", 0.2947, 0.4306, 0.8301], ["Ge", 0.5616, 0.1073, 0.889], ["Mg", 0.518, 0.9028, 0.8293], ["Ge", 0.3092, 0.6194, 0.7433], ["O", 0.8509, 0.0255, 0.6708], ["O", 0.9209, 0.4151, 0.9111], ["O", 0.6642, 0.1587, 0.6673], ["Ge", 0.0933, 0.8289, 0.9062], ["O", 0.1513, 0.4676, 0.7307], ["Ge", 0.508, 0.3419, 0.9393], ["O", 0.1559, 0.0108, 0.9183], ["O", 0.427, 0.9949, 0.8063], ["O", 0.6772, 0.8451, 0.6261], ["Mg", 0.3445, 0.0179, 0.9437], ["O", 0.1409, 0.1534, 0.8549], ["Mg", 0.3762, 0.3266, 0.7623], ["O", 0.9237, 0.7011, 0.9139], ["Ge", 0.8312, 0.3254, 0.6494], ["O", 0.019, 0.5323, 0.9632], ["O", 0.8235, 0.6693, 0.6269], ["O", 0.0036, 0.1524, 0.7434], ["O", 0.9834, 0.3108, 0.667], ["O", 0.8337, 0.1684, 0.9632], ["O", 0.3758, 0.1847, 0.8304], ["O", 0.7886, 0.6155, 0.7944], ["O", 0.0892, 0.7776, 0.8206], ["O", 0.4857, 0.4877, 0.6257], ["O", 0.8366, 0.7877, 0.8494], ["O", 0.7188, 0.0151, 0.8422], ["Mg", 0.8387, 0.517, 0.9368], ["Mg", 0.996, 0.3178, 0.9379], ["Ge", 0.2469, 0.2479, 0.8269], ["O", 0.835, 0.1877, 0.7167], ["O", 0.2732, 0.6818, 0.8047], ["O", 0.5057, 0.4844, 0.9632], ["Mg", 0.666, 0.9947, 0.9438], ["O", 0.1201, 0.8593, 0.8695], ["Ge", 0.8848, 0.0518, 0.7115], ["O", 0.3585, 0.1886, 0.9637], ["O", 0.9718, 0.4742, 0.6267], ["O", 0.4771, 0.1615, 0.9166], ["O", 0.9081, 0.553, 0.8575], ["O", 0.9327, 0.3067, 0.8528], ["O", 0.3378, 0.6849, 0.627], ["O", 0.5017, 0.9954, 0.6242], ["Ge", 0.1846, 0.6906, 0.9514], ["Ge", 0.9117, 0.7395, 0.7694], ["O", 0.9936, 0.0196, 0.6266], ["O", 0.326, 0.4802, 0.6733], ["Mg", 0.6417, 0.9803, 0.6492], ["O", 0.1755, 0.2017, 0.67], ["O", 0.3201, 0.3003, 0.7207], ["O", 0.4955, 0.9932, 0.9643], ["O", 0.2238, 0.777, 0.9177], ["Ge", 0.2841, 0.78, 0.6519], ["O", 0.6887, 0.3478, 0.627], ["Mg", 0.2805, 0.9639, 0.8398], ["O", 0.5701, 0.4906, 0.8536], ["Mg", 0.7338, 0.9056, 0.8796], ["O", 0.5293, 0.7189, 0.8192], ["O", 0.6733, 0.2768, 0.873], ["O", 0.731, 0.8861, 0.7222], ["Mg", 0.1418, 0.4819, 0.6872], ["O", 0.5357, 0.5807, 0.7232], ["O", 0.4426, 0.902, 0.6746], ["Ge", 0.3638, 0.5796, 0.8068], ["O", 0.9108, 0.1882, 0.7941], ["O", 0.1665, 0.322, 0.6253], ["O", 0.2145, 0.0664, 0.7448], ["O", 0.6583, 0.4799, 0.9172], ["O", 0.0086, 0.0002, 0.9663], ["Ge", 0.8238, 0.1851, 0.825], ["O", 0.3258, 0.6728, 0.9648], ["Ge", 0.8621, 0.3886, 0.8752], ["Mg", 0.9645, 0.3196, 0.7586], ["O", 0.6532, 0.0238, 0.9034], ["O", 0.8319, 0.6872, 0.7354], ["O", 0.6624, 0.3442, 0.9629], ["O", 0.9764, 0.4724, 0.7926], ["O", 0.8098, 0.4197, 0.6811], ["O", 0.0169, 0.9911, 0.7041], ["O", 0.9478, 0.9121, 0.7807], ["O", 0.6058, 0.6943, 0.8986], ["Ge", 0.0979, 0.6518, 0.7959], ["O", 0.5335, 0.3105, 0.7802], ["O", 0.172, 0.6652, 0.6771], ["O", 0.665, 0.8313, 0.9643], ["O", 0.178, 0.8405, 0.9671], ["O", 0.491, 0.3693, 0.6723], ["O", 0.3363, 0.1923, 0.6259], ["Ge", 0.5588, 0.5175, 0.8893], ["O", 0.203, 0.2092, 0.7895], ["O", 0.6983, 0.2523, 0.8128], ["O", 0.4013, 0.3699, 0.9084], ["O", 0.7319, 0.6856, 0.6785], ["O", 0.3601, 0.5112, 0.772], ["O", 0.439, 0.9809, 0.8643], ["Ge", 0.207, 0.1105, 0.7065], ["Mg", 0.2192, 0.2242, 0.8923], ["Ge", 0.0083, 0.1695, 0.6508], ["O", 0.5606, 0.1845, 0.7157], ["Ge", 0.3352, 0.3377, 0.6464], ["O", 0.1889, 0.8397, 0.6283], ["Mg", 0.7262, 0.7233, 0.9353], ["Ge", 0.4297, 0.4478, 0.6983], ["Mg", 0.6933, 0.5091, 0.6549], ["Ge", 0.5095, 0.1824, 0.8063], ["Ge", 0.0774, 0.0728, 0.7653]]}, "structure_after_r2scan": {"lattice_angstrom": [[9.228, 5.328, 0.0], [-9.228, 5.328, 0.0], [0.0, 0.0, 46.386]], "sites_fractional": [["Si", 0.9955, 0.4957, 0.5922], ["Si", 0.1714, 0.8329, 0.5936], ["Si", 0.0003, 0.0032, 0.5909], ["Si", 0.166, 0.3315, 0.59], ["Si", 0.3337, 0.6688, 0.592], ["Si", 0.3347, 0.1687, 0.5912], ["Si", 0.4983, 0.498, 0.5912], ["Si", 0.6659, 0.8326, 0.5915], ["Si", 0.5016, 0.0014, 0.5908], ["Si", 0.6702, 0.3336, 0.5916], ["Si", 0.8328, 0.6653, 0.5921], ["Si", 0.8321, 0.1652, 0.5894], ["C", 0.1635, 0.6634, 0.5784], ["C", 0.3319, 0.9996, 0.5778], ["C", 0.1663, 0.1657, 0.5765], ["C", 0.3318, 0.4998, 0.5778], ["C", 0.4988, 0.8308, 0.5768], ["C", 0.5022, 0.3326, 0.5774], ["C", 0.6643, 0.6644, 0.5775], ["C", 0.8321, 0.9985, 0.5767], ["C", 0.6674, 0.1674, 0.5766], ["C", 0.8327, 0.4999, 0.577], ["C", 0.0018, 0.8339, 0.5793], ["C", 0.9996, 0.3317, 0.5771], ["Si", 0.1662, 0.6664, 0.5374], ["Si", 0.3331, 0.0002, 0.5372], ["Si", 0.1668, 0.1665, 0.5364], ["Si", 0.3335, 0.5008, 0.5369], ["Si", 0.5002, 0.8332, 0.5368], ["Si", 0.5014, 0.3337, 0.5369], ["Si", 0.6665, 0.6664, 0.537], ["Si", 0.8333, 0.0, 0.5365], ["Si", 0.6671, 0.1674, 0.5365], ["Si", 0.8337, 0.5005, 0.5369], ["Si", 0.0012, 0.8338, 0.5377], ["Si", 0.0005, 0.3337, 0.5366], ["C", 0.1667, 0.5, 0.5231], ["C", 0.3333, 0.8333, 0.5231], ["C", 0.1667, 1.0, 0.5231], ["C", 0.3333, 0.3333, 0.5231], ["C", 0.5, 0.6667, 0.5231], ["C", 0.5, 0.1667, 0.5231], ["C", 0.6667, 0.5, 0.5231], ["C", 0.8333, 0.8333, 0.5231], ["C", 0.6667, 1.0, 0.5231], ["C", 0.8333, 0.3333, 0.5231], ["C", 0.0, 0.6667, 0.5231], ["C", 0.0, 0.1667, 0.5231], ["Si", 0.1667, 0.5, 0.4822], ["Si", 0.3333, 0.8333, 0.4822], ["Si", 0.1667, 1.0, 0.4822], ["Si", 0.3333, 0.3333, 0.4822], ["Si", 0.5, 0.6667, 0.4822], ["Si", 0.5, 0.1667, 0.4822], ["Si", 0.6667, 0.5, 0.4822], ["Si", 0.8333, 0.8333, 0.4822], ["Si", 0.6667, 1.0, 0.4822], ["Si", 0.8333, 0.3333, 0.4822], ["Si", 0.0, 0.6667, 0.4822], ["Si", 0.0, 0.1667, 0.4822], ["C", 0.1667, 0.6667, 0.4686], ["C", 0.3333, 0.0, 0.4686], ["C", 0.1667, 0.1667, 0.4686], ["C", 0.3333, 0.5, 0.4686], ["C", 0.5, 0.8333, 0.4686], ["C", 0.5, 0.3333, 0.4686], ["C", 0.6667, 0.6667, 0.4686], ["C", 0.8333, 0.0, 0.4686], ["C", 0.6667, 0.1667, 0.4686], ["C", 0.8333, 0.5, 0.4686], ["C", 0.0, 0.8333, 0.4686], ["C", 0.0, 0.3333, 0.4686], ["Si", 0.1667, 0.6667, 0.4279], ["Si", 0.3333, 0.0, 0.4279], ["Si", 0.1667, 0.1667, 0.4279], ["Si", 0.3333, 0.5, 0.4279], ["Si", 0.5, 0.8333, 0.4279], ["Si", 0.5, 0.3333, 0.4279], ["Si", 0.6667, 0.6667, 0.4279], ["Si", 0.8333, 0.0, 0.4279], ["Si", 0.6667, 0.1667, 0.4279], ["Si", 0.8333, 0.5, 0.4279], ["Si", 0.0, 0.8333, 0.4279], ["Si", 0.0, 0.3333, 0.4279], ["C", 1.0, 0.5, 0.4145], ["C", 0.1667, 0.8333, 0.4145], ["C", 0.0, 0.0, 0.4145], ["C", 0.1667, 0.3333, 0.4145], ["C", 0.3333, 0.6667, 0.4145], ["C", 0.3333, 0.1667, 0.4145], ["C", 0.5, 0.5, 0.4145], ["C", 0.6667, 0.8333, 0.4145], ["C", 0.5, 1.0, 0.4145], ["C", 0.6667, 0.3333, 0.4145], ["C", 0.8333, 0.6667, 0.4145], ["C", 0.8333, 0.1667, 0.4145], ["Si", 1.0, 0.5, 0.3737], ["Si", 0.1667, 0.8333, 0.3737], ["Si", 0.0, 0.0, 0.3737], ["Si", 0.1667, 0.3333, 0.3737], ["Si", 0.3333, 0.6667, 0.3737], ["Si", 0.3333, 0.1667, 0.3737], ["Si", 0.5, 0.5, 0.3737], ["Si", 0.6667, 0.8333, 0.3737], ["Si", 0.5, 1.0, 0.3737], ["Si", 0.6667, 0.3333, 0.3737], ["Si", 0.8333, 0.6667, 0.3737], ["Si", 0.8333, 0.1667, 0.3737], ["C", 0.1667, 0.6667, 0.3601], ["C", 0.3333, 0.0, 0.3601], ["C", 0.1667, 0.1667, 0.3601], ["C", 0.3333, 0.5, 0.3601], ["C", 0.5, 0.8333, 0.3601], ["C", 0.5, 0.3333, 0.3601], ["C", 0.6667, 0.6667, 0.3601], ["C", 0.8333, 0.0, 0.3601], ["C", 0.6667, 0.1667, 0.3601], ["C", 0.8333, 0.5, 0.3601], ["C", 0.0, 0.8333, 0.3601], ["C", 0.0, 0.3333, 0.3601], ["H", 0.1667, 0.6667, 0.337], ["H", 0.3333, 0.0, 0.337], ["H", 0.1667, 0.1667, 0.337], ["H", 0.3333, 0.5, 0.337], ["H", 0.5, 0.8333, 0.337], ["H", 0.5, 0.3333, 0.337], ["H", 0.6667, 0.6667, 0.337], ["H", 0.8333, 0.0, 0.337], ["H", 0.6667, 0.1667, 0.337], ["H", 0.8333, 0.5, 0.337], ["H", 0.0, 0.8333, 0.337], ["H", 0.0, 0.3333, 0.337], ["Si", 0.0005, 0.501, 0.001], ["Si", 0.1667, 0.8349, 0.0024], ["Si", 0.0, 0.0002, 0.0004], ["Si", 0.1657, 0.3372, 0.998], ["Si", 0.3369, 0.667, 0.0016], ["Si", 0.3364, 0.1726, 0.9996], ["Si", 0.5013, 0.5017, 0.0004], ["Si", 0.6667, 0.8316, 0.9995], ["Si", 0.5, 0.9996, 0.9993], ["Si", 0.6643, 0.3324, 0.9994], ["Si", 0.8315, 0.6654, 0.9985], ["Si", 0.8341, 0.166, 0.9984], ["C", 0.1674, 0.6668, 0.0144], ["C", 0.334, 0.0035, 0.0132], ["C", 0.1679, 0.1692, 0.0125], ["C", 0.3342, 0.4998, 0.0135], ["C", 0.501, 0.8344, 0.0139], ["C", 0.5007, 0.3348, 0.0139], ["C", 0.667, 0.6665, 0.0137], ["C", 0.8332, 1.0, 0.0134], ["C", 0.6667, 0.1667, 0.0126], ["C", 0.8326, 0.4987, 0.0129], ["C", 0.9987, 0.832, 0.0136], ["C", 0.9979, 0.3336, 0.0132], ["Si", 0.1667, 0.6663, 0.0548], ["Si", 0.3339, 0.0014, 0.0541], ["Si", 0.1674, 0.1677, 0.0536], ["Si", 0.3337, 0.4998, 0.0541], ["Si", 0.5008, 0.8338, 0.0542], ["Si", 0.5002, 0.3337, 0.0543], ["Si", 0.667, 0.667, 0.054], ["Si", 0.8333, 0.0002, 0.0539], ["Si", 0.6672, 0.1669, 0.0536], ["Si", 0.833, 0.4995, 0.0539], ["Si", 0.9992, 0.8329, 0.0542], ["Si", 0.9994, 0.3331, 0.0539], ["C", 0.1667, 0.5, 0.0677], ["C", 0.3333, 0.8333, 0.0677], ["C", 0.1667, 1.0, 0.0677], ["C", 0.3333, 0.3333, 0.0677], ["C", 0.5, 0.6667, 0.0677], ["C", 0.5, 0.1667, 0.0677], ["C", 0.6667, 0.5, 0.0677], ["C", 0.8333, 0.8333, 0.0677], ["C", 0.6667, 1.0, 0.0677], ["C", 0.8333, 0.3333, 0.0677], ["C", 0.0, 0.6667, 0.0677], ["C", 0.0, 0.1667, 0.0677], ["Si", 0.1667, 0.5, 0.1086], ["Si", 0.3333, 0.8333, 0.1086], ["Si", 0.1667, 1.0, 0.1086], ["Si", 0.3333, 0.3333, 0.1086], ["Si", 0.5, 0.6667, 0.1086], ["Si", 0.5, 0.1667, 0.1086], ["Si", 0.6667, 0.5, 0.1086], ["Si", 0.8333, 0.8333, 0.1086], ["Si", 0.6667, 1.0, 0.1086], ["Si", 0.8333, 0.3333, 0.1086], ["Si", 0.0, 0.6667, 0.1086], ["Si", 0.0, 0.1667, 0.1086], ["C", 0.1667, 0.6667, 0.1222], ["C", 0.3333, 0.0, 0.1222], ["C", 0.1667, 0.1667, 0.1222], ["C", 0.3333, 0.5, 0.1222], ["C", 0.5, 0.8333, 0.1222], ["C", 0.5, 0.3333, 0.1222], ["C", 0.6667, 0.6667, 0.1222], ["C", 0.8333, 0.0, 0.1222], ["C", 0.6667, 0.1667, 0.1222], ["C", 0.8333, 0.5, 0.1222], ["C", 0.0, 0.8333, 0.1222], ["C", 0.0, 0.3333, 0.1222], ["Si", 0.1667, 0.6667, 0.1629], ["Si", 0.3333, 0.0, 0.1629], ["Si", 0.1667, 0.1667, 0.1629], ["Si", 0.3333, 0.5, 0.1629], ["Si", 0.5, 0.8333, 0.1629], ["Si", 0.5, 0.3333, 0.1629], ["Si", 0.6667, 0.6667, 0.1629], ["Si", 0.8333, 0.0, 0.1629], ["Si", 0.6667, 0.1667, 0.1629], ["Si", 0.8333, 0.5, 0.1629], ["Si", 0.0, 0.8333, 0.1629], ["Si", 0.0, 0.3333, 0.1629], ["C", 1.0, 0.5, 0.1763], ["C", 0.1667, 0.8333, 0.1763], ["C", 0.0, 0.0, 0.1763], ["C", 0.1667, 0.3333, 0.1763], ["C", 0.3333, 0.6667, 0.1763], ["C", 0.3333, 0.1667, 0.1763], ["C", 0.5, 0.5, 0.1763], ["C", 0.6667, 0.8333, 0.1763], ["C", 0.5, 1.0, 0.1763], ["C", 0.6667, 0.3333, 0.1763], ["C", 0.8333, 0.6667, 0.1763], ["C", 0.8333, 0.1667, 0.1763], ["Si", 1.0, 0.5, 0.2171], ["Si", 0.1667, 0.8333, 0.2171], ["Si", 0.0, 0.0, 0.2171], ["Si", 0.1667, 0.3333, 0.2171], ["Si", 0.3333, 0.6667, 0.2171], ["Si", 0.3333, 0.1667, 0.2171], ["Si", 0.5, 0.5, 0.2171], ["Si", 0.6667, 0.8333, 0.2171], ["Si", 0.5, 1.0, 0.2171], ["Si", 0.6667, 0.3333, 0.2171], ["Si", 0.8333, 0.6667, 0.2171], ["Si", 0.8333, 0.1667, 0.2171], ["C", 0.1667, 0.6667, 0.2307], ["C", 0.3333, 0.0, 0.2307], ["C", 0.1667, 0.1667, 0.2307], ["C", 0.3333, 0.5, 0.2307], ["C", 0.5, 0.8333, 0.2307], ["C", 0.5, 0.3333, 0.2307], ["C", 0.6667, 0.6667, 0.2307], ["C", 0.8333, 0.0, 0.2307], ["C", 0.6667, 0.1667, 0.2307], ["C", 0.8333, 0.5, 0.2307], ["C", 0.0, 0.8333, 0.2307], ["C", 0.0, 0.3333, 0.2307], ["H", 0.1667, 0.6667, 0.2538], ["H", 0.3333, 0.0, 0.2538], ["H", 0.1667, 0.1667, 0.2538], ["H", 0.3333, 0.5, 0.2538], ["H", 0.5, 0.8333, 0.2538], ["H", 0.5, 0.3333, 0.2538], ["H", 0.6667, 0.6667, 0.2538], ["H", 0.8333, 0.0, 0.2538], ["H", 0.6667, 0.1667, 0.2538], ["H", 0.8333, 0.5, 0.2538], ["H", 0.0, 0.8333, 0.2538], ["H", 0.0, 0.3333, 0.2538], ["O", 0.8333, 0.1666, 0.6254], ["Mg", 0.7349, 0.355, 0.7822], ["O", 0.0521, 0.6699, 0.7646], ["Ge", 0.473, 0.0571, 0.6842], ["O", 0.0718, 0.1723, 0.9149], ["O", 0.8269, 0.8828, 0.9157], ["Mg", 0.6635, 0.5946, 0.8254], ["Ge", 0.9545, 0.6637, 0.8504], ["O", 0.295, 0.0257, 0.6834], ["Ge", 0.7126, 0.6928, 0.7132], ["Mg", 0.8289, 0.8261, 0.6492], ["O", 0.8228, 0.6534, 0.9641], ["Ge", 0.9929, 0.002, 0.929], ["Ge", 0.7389, 0.2615, 0.71], ["O", 0.1555, 0.3478, 0.9643], ["O", 0.7997, 0.3472, 0.7432], ["O", 0.2769, 0.3581, 0.8299], ["Ge", 0.5237, 0.0381, 0.8852], ["Mg", 0.5157, 0.8417, 0.8262], ["Ge", 0.3002, 0.556, 0.7482], ["O", 0.8435, 0.0112, 0.6703], ["O", 0.897, 0.3611, 0.912], ["O", 0.6601, 0.1445, 0.6702], ["Ge", 0.0905, 0.789, 0.9046], ["O", 0.1338, 0.4276, 0.7332], ["Ge", 0.5029, 0.3542, 0.9441], ["O", 0.1346, 0.9606, 0.9192], ["O", 0.4106, 0.9181, 0.8023], ["O", 0.6743, 0.8373, 0.626], ["Mg", 0.3388, 0.0051, 0.9432], ["O", 0.1413, 0.0959, 0.8586], ["Mg", 0.3556, 0.2418, 0.7603], ["O", 0.9205, 0.6549, 0.9097], ["Ge", 0.8357, 0.3225, 0.6489], ["O", 0.0139, 0.5231, 0.9639], ["O", 0.8216, 0.6614, 0.6266], ["O", 0.9875, 0.1062, 0.7443], ["O", 0.9813, 0.3, 0.6673], ["O", 0.8319, 0.1592, 0.9633], ["O", 0.3599, 0.1067, 0.8297], ["O", 0.7626, 0.5543, 0.7909], ["O", 0.0887, 0.693, 0.8222], ["O", 0.4834, 0.4804, 0.6262], ["O", 0.8369, 0.7246, 0.8459], ["O", 0.7107, 0.9499, 0.8414], ["Mg", 0.8338, 0.4905, 0.9362], ["Mg", 0.0012, 0.2857, 0.9362], ["Ge", 0.2325, 0.1739, 0.8282], ["O", 0.8299, 0.1599, 0.7176], ["O", 0.2371, 0.5726, 0.7915], ["O", 0.5051, 0.4968, 0.9647], ["Mg", 0.6595, 0.9887, 0.9447], ["O", 0.1164, 0.8064, 0.8677], ["Ge", 0.8751, 0.022, 0.7109], ["O", 0.3595, 0.185, 0.9631], ["O", 0.9739, 0.4713, 0.6267], ["O", 0.398, 0.066, 0.9043], ["O", 0.8862, 0.4818, 0.8567], ["O", 0.9071, 0.2364, 0.855], ["O", 0.3334, 0.6739, 0.627], ["O", 0.5072, 0.9982, 0.6245], ["Ge", 0.1828, 0.6735, 0.9521], ["Ge", 0.8915, 0.6792, 0.767], ["O", 0.99, 0.0122, 0.6264], ["O", 0.3207, 0.4611, 0.6752], ["Mg", 0.6408, 0.9722, 0.6492], ["O", 0.1679, 0.1844, 0.6699], ["O", 0.3132, 0.2672, 0.7196], ["O", 0.4957, 0.9956, 0.9643], ["O", 0.2179, 0.7374, 0.9171], ["Ge", 0.2723, 0.7594, 0.6522], ["O", 0.6886, 0.3388, 0.6271], ["Mg", 0.2684, 0.8844, 0.8369], ["O", 0.5547, 0.4453, 0.8549], ["Mg", 0.7048, 0.8675, 0.882], ["O", 0.5043, 0.6495, 0.8175], ["O", 0.6462, 0.2174, 0.8738], ["O", 0.7233, 0.8569, 0.7222], ["Mg", 0.1362, 0.4647, 0.6898], ["O", 0.5362, 0.5508, 0.7236], ["O", 0.4357, 0.8808, 0.6734], ["Ge", 0.3479, 0.4984, 0.8054], ["O", 0.9034, 0.1332, 0.7948], ["O", 0.1655, 0.3156, 0.6258], ["O", 0.2009, 0.0316, 0.7425], ["O", 0.6515, 0.4667, 0.9193], ["O", 0.0031, 0.9916, 0.966], ["Ge", 0.8105, 0.124, 0.8254], ["O", 0.3283, 0.6664, 0.9659], ["Ge", 0.8355, 0.3221, 0.8763], ["Mg", 0.9393, 0.2671, 0.7579], ["O", 0.6264, 0.978, 0.9041], ["O", 0.8322, 0.6568, 0.7316], ["O", 0.6523, 0.337, 0.9637], ["O", 0.9379, 0.3983, 0.7928], ["O", 0.8065, 0.4037, 0.6812], ["O", 0.0049, 0.9621, 0.7013], ["O", 0.9368, 0.8531, 0.7797], ["O", 0.5841, 0.6604, 0.8983], ["Ge", 0.0689, 0.5744, 0.7937], ["O", 0.5135, 0.2375, 0.7799], ["O", 0.161, 0.6447, 0.6775], ["O", 0.66, 0.8257, 0.9648], ["O", 0.1805, 0.8291, 0.9666], ["O", 0.485, 0.3498, 0.6716], ["O", 0.332, 0.1839, 0.6258], ["Ge", 0.5477, 0.4865, 0.8898], ["O", 0.187, 0.1377, 0.7909], ["O", 0.6779, 0.1789, 0.8125], ["O", 0.3956, 0.3411, 0.9115], ["O", 0.7214, 0.6687, 0.677], ["O", 0.3564, 0.436, 0.7707], ["O", 0.4339, 0.9048, 0.8588], ["Ge", 0.1939, 0.083, 0.704], ["Mg", 0.2424, 0.1556, 0.8951], ["Ge", 0.0037, 0.1579, 0.6511], ["O", 0.5453, 0.1539, 0.7163], ["Ge", 0.3308, 0.3278, 0.6465], ["O", 0.186, 0.8284, 0.6286], ["Mg", 0.6991, 0.6976, 0.9373], ["Ge", 0.4245, 0.4213, 0.6989], ["Mg", 0.6839, 0.4963, 0.6534], ["Ge", 0.4907, 0.1056, 0.8047], ["Ge", 0.0582, 0.0191, 0.7649]]}, "definitions": "The barrier for holes is the channel's valence edge less the insulator's, and that for electrons is the insulator's conduction edge less the channel's. By our own rule, the glass's valence edge passes over one filled level for every 20 anions, which in oxides usually puts it 0.2 to 0.7 eV under the highest, and with nitrogen can put it further. Its conduction edge passes over up to as many empty levels that are spread over fewer than ten atoms.", "run_times": ["r²SCAN and HSE06 on the channel's crystal (8 atoms): 8 s on 16 vCPUs (Intel Xeon).", "melt, quench and vibrations of the glass with PET-MAD, 6 runs (117 atoms): 1,031 to 1,097 s each on 4 vCPUs (Intel Xeon).", "r²SCAN relaxation of the glass in the DFT code, 6 runs (117 atoms): 153 to 381 s each on 16 vCPUs (AMD EPYC, Intel Xeon).", "levels of the glass in the DFT code, once with HSE06 and twice with dielectric-dependent PBE0, 6 runs (117 atoms): 289 to 491 s each on 16 vCPUs (AMD EPYC).", "melt and quench of the insulator on the channel with PET-MAD, 10 runs (292 atoms): 1,388 to 2,058 s each on 16 vCPUs (AMD EPYC).", "r²SCAN relaxation of the stack in the DFT code, 10 runs (388 atoms): 175 to 1,020 s each on 16 vCPUs (AMD EPYC, Intel Xeon)."]}